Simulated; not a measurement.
{"formula": "Sc6Mg2Co", "space_group": "Amm2", "property": "magnetic ground state among collinear orders", "method": {"name": "r²SCAN", "program": "dft", "known_error": "On metals of V to Ni other than oxides and halides in our tests, it told rightly whether a magnet has a net moment or is an antiferromagnet in 82 of 96, made strong magnets' net moments 14% too large on average, and gave moments to 13 of 22 that have no magnetic order. Its competing phases and elements may have used any of our builds. Put on one zero, their energies agreed within 0.13 meV per atom in nine of ten, but about one magnetic run in fifty ended in another state."}, "notes": ["The moments are spins alone, and a site's is that within a sphere whose radius is about 0.4 of its atom's shortest bond.", "A label such as Sc2 counts that element's sites, in the structure's order.", "Moments that are too large can reverse the polarisation's sign, as they do in iron.", "r²SCAN puts the magnetic metals Cr, Fe and Co too low in energy beside many of their compounds, so one that has been made can seem unstable, most of all where that element is among its competing phases.", "In our tests r²SCAN made most magnetic metals' net moments too large, a few by over half. A weak moment can be several times too large, and even a large one may not be real."], "caution": "Some of these results are doubtful; see the notes after them.", "structure": {"cell": {"a": 3.329, "b": 14.804, "c": 8.362}, "sites": [["Sc", "2a", 0, 0, 0], ["Sc", "2b", 0.5, 0, 0.4279], ["Sc", "4d", 0, 0.1275, 0.6711], ["Sc", "4e", 0.5, 0.197, 0.976], ["Mg", "4d", 0, 0.1607, 0.2824], ["Co", "2b", 0.5, 0, 0.7572]], "relaxed_in": "r²SCAN", "starting_structure": "a calculated one from the Alexandria database"}, "values": {"magnetic_order": "ferromagnetic", "kind_of_order_is_decided_in_this_method": true, "net_moment_μB_per_formula_unit": 1.61, "magnetisation_T": 0.091, "site_moments_μB": {"Sc2": -0.41, "Sc4": 0.4, "Co": 1.07}, "spin_polarisation_at_fermi_level_percent": -7, "list_of_orders": [{"order": "parallel spins", "energy_meV_per_magnetic_atom": 0}, {"order": "spins opposed in none of the Co–Sc2 pairs at 2.75 Å, none of the Sc4–Sc4 pairs at 3.33 Å, all of the Co–Sc4 pairs at 3.44 Å and all of the Sc4–Sc4 pairs at 4.47 Å (0.2 μB on Sc)", "energy_meV_per_magnetic_atom": 19.3}, {"order": "spins opposed in all of the Co–Sc2 pairs at 2.75 Å, none of the Sc4–Sc4 pairs at 3.33 Å, half of the Co–Sc4 pairs at 3.44 Å and all of the Sc4–Sc4 pairs at 4.47 Å (0.3 μB on Sc)", "energy_meV_per_magnetic_atom": 22}]}, "ground_state": {"method": "r²SCAN", "program": "dft", "energy_above_hull_meV_per_atom": 88}, "notes_on_the_results": {"notes": ["By their coarse meshes of k-points, the list's energies can be several meV off.", "The polarisation is averaged over about 0.1 eV, and is negative since it favours the minority spin.", "The crystal's relaxation moved far from the starting structure.", "The opposed moments on Sc are too small to count in the order's name, and over 0.5 μB they would make it ferrimagnetic.", "This is the lowest state found from 19 collinear starts. The list's distances and energies, per Co, are from rougher runs with fewer k-points, on the structure relaxed from parallel spins. With the two compared states relaxed and with the full k-points, the best other state lies 12.1 meV per Co higher. The list leaves out further states, from +23 up."]}}